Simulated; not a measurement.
{"formula": "YZrGa", "space_group": "P4/nmm", "property": "a calculation that gave no result", "of": {"calculation": "magnetocrystalline anisotropy", "settings": {"functional": "r2SCAN", "self-consistent": false}}, "method": {"name": "magnetocrystalline anisotropy, for the crystal as relaxed in r²SCAN", "program": "dft"}, "caution": "The crystal's structure or ground state is in some doubt; see the notes after the results.", "structure": {"origin_choice": 2, "cell": {"a": 4.247, "c": 7.915}, "sites": [["Y", "2c", 0.25, 0.25, 0.3483], ["Zr", "2a", 0.75, 0.25, 0], ["Ga", "2c", 0.25, 0.25, 0.7422]], "relaxed_in": "r²SCAN", "starting_structure": "a calculated one from the Alexandria database"}, "ground_state": {"method": "r²SCAN", "program": "dft", "energy_above_hull_meV_per_atom": 24, "magnetic_order": "ferromagnetic", "kind_of_order_is_decided_in_this_method": false}, "notes_on_the_results": {"notes": ["The anisotropy is not settled, since the spins' response to spin–orbit coupling could not be solved.", "The remaining notes are on the crystal's structure and ground state.", "Another structure of this formula, one from Alexandria in space group I4/mmm, lies 8 meV per atom below the crystal.", "The magnetic order is undecided, since the lowest states are too close to rank with confidence. DFT often gives a metal weak moments that the real one lacks, so this one's may not be real."]}, "run_times": {"this_calculation": ["r²SCAN single point with force-theorem magnetic anisotropy, stopped by an error (6 atoms, 405 k-points, spin-polarised): 17 s on 16 vCPUs (AMD EPYC)."]}}